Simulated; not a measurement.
{"formula": "CaZn2Ge2", "space_group": "I4/mmm", "property": "electric field gradients and quadrupole couplings", "method": {"name": "r²SCAN", "program": "dft", "known_error": "In our tests on 74 crystals, 83 quadrupole couplings of various elements lay typically 10% from the measured ones, and within 25% four times in five, though small ones can be far off."}, "notes": ["The gradients are for atoms at rest. Vzz is the tensor's principal value of largest size. A coupling is the size of eQVzz/h, for the isotope's tabulated quadrupole moment Q (Stone, IAEA, INDC(NDS)-0833, 2021).", "The remaining notes are on the crystal's structure and ground state.", "A real form can lie above another if it is made at high pressure or temperature. DFT can also misrank two forms, as r²SCAN puts rutile above anatase, and hcp Co above bcc."], "caution": "Some of these results are doubtful; see the notes after them.", "structure": {"cell": {"a": 4.257, "c": 10.584}, "sites": [["Ca", "2a", 0, 0, 0], ["Zn", "4d", 0, 0.5, 0.25], ["Ge", "4e", 0, 0, 0.3827]], "relaxed_in": "r²SCAN", "starting_structure": "a measured one from the Crystallography Open Database"}, "values": {"sites": {"Ca": {"Vzz_1e21_V_per_m2": 0.78, "asymmetry": 0.0, "isotope": "43Ca", "quadrupole_coupling_size_MHz": 0.767, "highest_NQR_line_MHz": 0.164}, "Zn": {"Vzz_1e21_V_per_m2": -2.2, "asymmetry": 0.0, "Vzz_axis": "along c", "isotope": "67Zn", "quadrupole_coupling_size_MHz": 6.48, "highest_NQR_line_MHz": 1.94}, "Ge": {"Vzz_1e21_V_per_m2": 7.31, "asymmetry": 0.0, "isotope": "73Ge", "quadrupole_coupling_size_MHz": 34.6, "highest_NQR_line_MHz": 5.77}}}, "ground_state": {"method": "r²SCAN", "program": "dft", "energy_above_hull_meV_per_atom": 23, "magnetic_order": "none"}, "notes_on_the_results": {"notes": ["At Ca and Ge, a coarser mesh of k-points may change the gradient by up to a quarter, or by 0.04 × 10²¹ V/m² where it is small.", "The remaining notes are on the crystal's structure and ground state.", "Another structure of this formula, one from Alexandria in space group P4/nmm, lies 6 meV per atom below the crystal."]}, "run_times": {"this_property": ["r²SCAN single point with electric field gradients, 2 runs (5 atoms): 7 s (1,944 k-points) and 13 s (4,000 k-points) on 4 vCPUs (AMD EPYC)."]}}